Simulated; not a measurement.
{"formula": "Ba4Au3Bi", "space_group": "I4/mmm", "property": "relaxed structure and formation energy", "method": {"name": "r²SCAN", "program": "our DFT code", "known_error": "On alloys and other crystals with few anions or none in our tests, it missed measured formation enthalpies by 0.05 eV per atom and volumes by 1.5% on average. Its competing phases and elements may have used any of our builds. Put on one zero, their energies agreed within 0.13 meV per atom in nine of ten, but about one magnetic run in fifty ended in another state."}, "notes": ["A learned potential took the relaxation's first steps, and DFT finished it. No distortion of lower symmetry was looked for, except any that an order of spins or orbitals brings, so the crystal may be unstable against one.", "The values with spin–orbit coupling rest on a further run, with no atom moved. All the others leave it out. In our tests on six compounds, our DFT code and VASP differed by 0.01 eV per atom on average in the coupling's effect on the formation energy.", "The hull is built from a list of measured and predicted phases of these elements, in the same method. Most of those were relaxed by a learned potential and then loosely by DFT, which in a few left the potential's cell as it was.", "In our tests the cohesive energies of 22 transition metals missed by 0.4 eV per atom on average, and a compound carries its elements' errors in proportion.", "Without spin–orbit coupling, which lowers free atoms of Tl, Pb, Bi and Po, the cohesive energy is too high.", "The states at the Fermi level are averaged over about 0.1 eV.", "A label such as Au1 counts that element's sites, in the structure's order.", "The formation energy is relative to bcc Ba, fcc Au and rhombohedral Bi.", "Our list of phases has no other structure of this formula, so none was compared."], "values": {"formation_energy_eV_per_atom": -0.859, "energy_above_hull_meV_per_atom": 67, "cohesive_energy_eV_per_atom": 3.45, "band_gap_eV": 0.0, "states_at_fermi_level_per_eV_per_atom": 0.67, "unenhanced_sommerfeld_coefficient_mJ_per_K2_per_mol_of_atoms": 1.57, "density_g_per_cm3": 8.17, "volume_Å3_per_atom": 34.26, "magnetic_order": "none", "formation_energy_with_spin_orbit_eV_per_atom": -0.841, "band_gap_with_spin_orbit_eV": 0.0, "states_at_fermi_level_with_spin_orbit_per_eV_per_atom": 0.65, "dimensions_of_bonding": 3, "is_polar": false, "nearest_neighbours_Å": {"Ba–Au": 3.46, "Ba–Bi": 3.58}, "neighbours": {"Ba": "6 Au (2 at 3.46, 2 at 3.56 and 2 at 3.58 Å), 2 Bi at 3.58 Å and 5 Ba (1 at 3.98 and 4 at 4.09 Å)", "Au1": "8 Ba at 3.58 Å", "Au2": "8 Ba (4 at 3.46 and 4 at 3.56 Å)", "Bi": "8 Ba at 3.58 Å"}, "lowest_mixture_of_other_formulas": [{"formula": "BaAu", "space_group": "Pnma", "share_of_atoms": 0.458, "formation_energy_eV_per_atom": -0.789, "structure_is_from": "the Materials Project"}, {"formula": "Ba5AuBi3", "space_group": "P6_3/mcm", "share_of_atoms": 0.375, "formation_energy_eV_per_atom": -1.144, "structure_is_from": "our own calculations"}, {"formula": "Ba3Au5", "space_group": "Cmcm", "share_of_atoms": 0.167, "formation_energy_eV_per_atom": -0.81, "structure_is_by_analogy": true}], "energy_above_that_mixture_meV_per_atom": 67}, "structure": {"cell": {"a": 5.783, "c": 16.391}, "sites": [["Ba", "8g", 0, 0.5, 0.1285], ["Au", "2a", 0, 0, 0], ["Au", "4e", 0, 0, 0.2447], ["Bi", "2b", 0, 0, 0.5]], "relaxed_in": "r²SCAN", "before_relaxation": {"source": "a calculated one from the Alexandria database", "space_group": "I4/mmm", "cell": {"a": 5.827, "c": 16.595}, "sites": [["Ba", "8g", 0, 0.5, 0.1282], ["Au", "2a", 0, 0, 0], ["Au", "4e", 0, 0, 0.2462], ["Bi", "2b", 0, 0, 0.5]]}}, "notes_on_the_results": {"notes": ["No lower state came from starting with parallel or opposed spins."]}, "run_times": {"relaxation_and_ground_state": ["The learned potential PET-MAD, first guess at the structure, which DFT may not use (8 atoms): 12 s on 4 vCPUs (AMD EPYC).", "Our DFT code, r²SCAN single point, 10 runs: from 8 s (8 atoms, 144 k-points, light settings) to 32 s (16 atoms, 72 k-points, spin-polarised, light settings) on 4 vCPUs (AMD EPYC), summing to 2.8 min.", "Our DFT code, r²SCAN single point, 2 runs (16 atoms, 72 k-points, spin-polarised, light settings): 13 to 14 s each on 16 vCPUs (AMD EPYC).", "Our DFT code, r²SCAN relaxation (8 atoms, 147 k-points, 4 steps): 18 s on 4 vCPUs (AMD EPYC).", "Our DFT code, r²SCAN single point with band energies (8 atoms, 200 k-points, bands at 87 k-points): 10 s on 16 vCPUs (AMD EPYC).", "Our DFT code, r²SCAN single point with density of states (8 atoms, 75 k-points, 600-point k-mesh for the density of states): 20 s on 4 vCPUs (AMD EPYC).", "Our DFT code, r²SCAN+SOC single point with density of states (8 atoms, 75 k-points, 600-point k-mesh for the density of states): 56 s on 16 vCPUs (AMD EPYC).", "Together these used 39 vCPU-minutes."]}}